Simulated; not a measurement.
{"formula": "Tl3RhF7", "space_group": "P1", "property": "effective masses", "method": {"name": "r²SCAN+rVV10 without spin–orbit coupling or phonons, as the bare bands' conductivity masses, averaged over each edge's carriers at 300 K", "program": "The DFT code and BoltzTraP2 26.3.1"}, "notes": ["A carrier's mass is the harmonic mean over directions.", "The distance to the next band is the least at one k-point, among the states within 0.1 eV of the edge.", "Spin–orbit coupling on its heavy atoms can change the masses markedly.", "The moments are held in their order, which a real crystal may have lost at 300 K. Another order, even of nearly the same energy, can halve or double a heavy mass.", "The remaining notes are on the crystal's structure and ground state.", "Without a U, the gap in r²SCAN+rVV10 of a compound with moments on an open d shell can be several times too narrow.", "The magnetic orders were compared without spin–orbit coupling, which is strong on Rh, and can change which is lowest.", "r²SCAN+rVV10 can choose the wrong magnetic order, or give one to a crystal that really has none."], "caution": "Some of these results are doubtful; see the notes after them.", "values": {"electron_mass_mₑ": 6.9, "electron_masses_by_direction_mₑ": {"at 6° from [101]": 2.8, "at 7° from the normal to the ac plane": 19, "at 15° from [10−1]": 42}, "electron_density_of_states_mass_mₑ": 8.2, "effective_density_of_conduction_states_at_300_K_per_cm3": 5.8e+20, "distance_to_the_next_conduction_band_of_its_spin_eV": 2.0, "hole_mass_mₑ": 2.8, "hole_masses_by_direction_mₑ": {"at 4° from the normal to the ab plane": 2.3, "at 13° from b": 2.7, "at 12° from a": 3.7}, "hole_density_of_states_mass_mₑ": 3.6, "effective_density_of_valence_states_at_300_K_per_cm3": 1.7e+20, "distance_to_the_next_valence_band_of_its_spin_eV": 0.05}, "structure": {"cell": {"a": 5.276, "b": 6.33, "c": 6.358, "alpha": 106.94, "beta": 110.2, "gamma": 92.04}, "sites": [["Tl", "1a", 0, 0, 0], ["Tl", "1a", 0.2925, 0.7616, 0.4608], ["Tl", "1a", 0.5857, 0.5566, 0.0455], ["Rh", "1a", 0.7957, 0.2845, 0.5563], ["F", "1a", 0.0396, 0.3743, 0.4267], ["F", "1a", 0.0842, 0.3443, 0.8609], ["F", "1a", 0.3388, 0.8127, 0.8509], ["F", "1a", 0.5045, 0.2297, 0.261], ["F", "1a", 0.5533, 0.1902, 0.6886], ["F", "1a", 0.7238, 0.5918, 0.661], ["F", "1a", 0.8613, 0.9747, 0.4621]], "relaxed_in": "r²SCAN+rVV10", "starting_structure": "a calculated one from the Alexandria database"}, "ground_state": {"method": "r²SCAN+rVV10", "program": "dft", "energy_above_hull_meV_per_atom": 56, "magnetic_order": "antiferromagnetic", "kind_of_order_is_decided_in_this_method": false}, "notes_on_the_results": {"notes": ["The gap of these bands, 0.16 eV, is well under HSE06's, 0.82, so their edges may be other states than the real ones, or have other shapes.", "The magnetic cell is twice as large as the crystal's primitive cell. That folds the bands, so the next band can be the same one, brought from another wavevector.", "The remaining notes are on the crystal's structure and ground state.", "The crystal's relaxation began in space group Cm with 11 atoms in the primitive cell, and didn't keep that symmetry.", "The magnetic order is undecided, since the lowest states are too close to rank with confidence."], "on_the_method": {"known_error": "We have no test on magnets or on bands as narrow as its electrons', whose masses depend strongly on the functional, and whose real carriers often hop as small polarons."}}, "run_times": {"this_property": ["r²SCAN+rVV10 single point with band energies, 6 runs (22 atoms, 240 k-points, spin-polarised): from 89 s (bands at 1 k-point) to 3.3 min (bands at 295 k-points) on 16 vCPUs (AMD EPYC), summing to 15 min.", "BoltzTraP2, band interpolation and Boltzmann transport (22 atoms, 10 bands, 480 irreducible k-points): 8 s on 4 vCPUs (AMD EPYC).", "Together these used 4.1 vCPU-hours."]}}